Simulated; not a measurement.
{"formula": "I3Cl", "space_group": "Cmc2_1", "property": "relaxed structure and formation energy", "method": {"name": "r²SCAN+rVV10", "program": "dft", "known_error": "On crystals of molecules or chains in our tests, it missed measured formation enthalpies by 0.07 eV per atom and volumes by 3% on average. Its competing phases and elements may have used any of our builds. Put on one zero, their energies agreed within 0.13 meV per atom in nine of ten, but about one magnetic run in fifty ended in another state."}, "notes": ["The values with spin–orbit coupling rest on a further run, with no atom moved. All the others leave it out.", "The hull is built from a list of measured and predicted phases of these elements, in the same method. Most of those were relaxed by a learned potential and then loosely by DFT, which in a few left the potential's cell as it was.", "A label such as I1 counts that element's sites, in the structure's order.", "The formation energy is relative to solid I₂ and Cl₂ molecules.", "The gap of a halide in r²SCAN+rVV10 is typically 25 to 35% too narrow, by our tests."], "caution": "Some of these results are doubtful; see the notes after them.", "values": {"formation_energy_eV_per_atom": -0.056, "energy_above_hull_meV_per_atom": 81, "cohesive_energy_eV_per_atom": 1.47, "band_gap_eV": 1.27, "gap_is_direct": true, "least_direct_gap_eV": 1.27, "density_g_per_cm3": 3.7, "volume_Å3_per_atom": 46.72, "magnetic_order": "none", "formation_energy_with_spin_orbit_eV_per_atom": -0.062, "band_gap_with_spin_orbit_eV": 1.23, "least_direct_gap_with_spin_orbit_eV": 1.23, "dimensions_of_bonding": 1, "is_polar": true, "nearest_neighbours_Å": {"I–Cl": 2.53, "I–I": 2.89}, "neighbours": {"I1": "2 I at 2.89 and 2.93 Å (178° apart)", "I2": "2 I at 2.89 and 2.93 Å (93° apart)", "I3": "2 Cl at 2.53 and 2.63 Å (178° apart)", "Cl": "2 I at 2.53 and 2.63 Å (110° apart)"}, "lowest_mixture_of_other_formulas": [{"formula": "I11Cl5", "space_group": "Fmm2", "share_of_atoms": 0.8, "formation_energy_eV_per_atom": -0.161, "structure_is_from": "our own calculations"}, {"formula": "I2", "share_of_atoms": 0.2}], "energy_above_that_mixture_meV_per_atom": 73}, "structure": {"cell": {"a": 7.537, "b": 11.731, "c": 8.454}, "sites": [["I", "4a", 0, -0.0026, 0], ["I", "4a", 0, 0.1704, 0.2438], ["I", "4a", 0, 0.4945, 0.7926], ["Cl", "4a", 0, 0.3739, 0.545]], "relaxed_in": "r²SCAN+rVV10", "before_relaxation": {"source": "a calculated one, made by putting other elements into a structure from the Materials Project or the Crystallography Open Database and relaxing it with the learned potential PET-OMat", "space_group": "Cmc2_1", "cell": {"a": 9.483, "b": 11.655, "c": 8.754}, "sites": [["I", "4a", 0, 0.0007, 0], ["I", "4a", 0, 0.1663, 0.2497], ["I", "4a", 0, 0.4995, 0.9651], ["Cl", "4a", 0, 0.3813, 0.7148]]}}, "notes_on_the_results": {"notes": ["DFT reaches this structure both by itself and after a learned potential has taken the relaxation's first steps. No distortion of lower symmetry was looked for, except any that an order of spins or orbitals brings, so the crystal may be unstable against one.", "The crystal's relaxation moved far from the starting structure.", "The strongest bonds, judged by their lengths, form chains, and the shortest contact between those is I–Cl at 3.49 Å.", "The crystal lies 81 meV per atom above another structure of this formula, one built by analogy in space group Pmmn. That structure has a formation energy of −0.137 eV per atom and 37.5 Å³ per atom, and is listed with 8 atoms in its primitive cell. On its own mesh of k-points, that structure's gap is 1.3 eV in r²SCAN+rVV10.", "No moments survive from a start with parallel spins.", "The band gap is direct, at a point near k = (0, 0.44, 0). The valence bands are as high at the zone-boundary point k = (0, 1, 0), to within 0.01 eV. Here k is in the reciprocal axes of the conventional cell."]}, "run_times": {"relaxation_and_ground_state": ["r²SCAN+rVV10 single point, 3 runs (8 atoms): from 13 s (16 k-points) to 22 s (3×3×3 k-mesh, spin-polarised) on 4 vCPUs (Intel Xeon), summing to 57 s.", "r²SCAN+rVV10 relaxation, 3 runs (8 atoms): from 7 s (48 k-points, 2 steps) to 32 s (60 k-points, 13 steps) on 16 vCPUs (Intel Xeon), summing to 52 s.", "r²SCAN+rVV10 relaxation, 2 runs (8 atoms): 20 s (3×3×3 k-mesh, 6 steps) and 26 s (16 k-points, 11 steps) on 4 vCPUs (Intel Xeon).", "r²SCAN+rVV10 single point with band energies, 2 runs (8 atoms, 36 k-points): 18 s (bands at 23 k-points) and 21 s (bands at 45 k-points) on 4 vCPUs (Intel Xeon).", "r²SCAN+rVV10+SOC single point with band energies (8 atoms, 16 k-points, bands at 13 k-points): 9 s on 16 vCPUs (AMD EPYC).", "Together these used 26 vCPU-minutes."]}}